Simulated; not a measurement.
{"material": "amorphous SiO₂/largely crystalline HfO₂ with an oxide layer of 75% La and 25% Rb", "family": "dipole layers between amorphous silica and largely crystalline hafnia", "design": {"dopant": "Rb", "codopant": "La", "share": 75}, "added_cations_1e14_per_cm2": {"La": 5.44, "Rb": 1.81}, "method": "Learned potentials made this structure. NEP89 quenched the two films, and PET-MAD relaxed them, and then, with every mass set to 25 u, melted the middle of the stack at 5000 K, held it at 3200 K for 4.5 ps, cooled it to 1400 K in 9 ps and then to 100 K, and relaxed it. r²SCAN at 500 eV (PAW, Γ point, dipole correction) then relaxed it for up to 12 steps, towards 0.12 eV/Å. Atoms tagged 0 stayed where the potentials put them, and those tagged 2 moved as one body. The undoped stacks' and crystalline oxides' values were calculated beforehand in the DFT code, with the same PAW files. A threshold shift is the vacuum step of a blank, which is the same stack with a layer of HfO₂, less this stack's.", "check_against_measurements": "This method missed its check: for six elements, differences between mean shifts were 0.32 V off, where 0.25 was allowed and predicting no change gives 0.44. That supports a large change's direction, and not its size. The other quantities are unchecked. No measured shift was compared for Rb.", "limits": "There is no silicon channel, gate metal or fixed charge, and the layer was put at the interface by hand. The potentials have no explicit long-range electrostatics. PET-MAD's energies favour large dipoles more than r²SCAN's do, so it probably exaggerates differences between layers. The slab's free faces can set its gap. The melt's height is fixed by an assumed volume for each oxide, which the added thickness mostly repeats.", "note": "This is one small glass. Its step scatters from glass to glass by 0.6 to 1.2 V, depending on the layer, so only the mean of many is a prediction. A state's shares are as the DFT code divides it among the atoms, and another division would give other shares.", "zero_of_the_shifts": "The blank only adds HfO₂ to HfO₂, which should shift nothing, yet its vacuum step lies 0.26 ± 0.05 V from that of the stack with no layer, for an unknown cause. So the zero of these shifts is unsure by about that much, and those from the blank were mostly more negative than the measured ones.", "threshold_shift_of_all_cells_V": {"mean": -1.153, "standard_error": 0.085, "cells": 126, "mean_from_the_stack_with_no_layer": -0.885}, "r2SCAN": {"vacuum_step_hafnia_less_silica_eV": 1.112, "slab_gap_eV": 3.017, "highest_filled_state_shares": {"O": 0.95, "Si": 0.0, "Hf": 0.04, "La": 0.01, "Rb": 0.0}, "lowest_empty_state_shares": {"O": 0.68, "Si": 0.29, "Hf": 0.0, "La": 0.01, "Rb": 0.02}, "threshold_shift_V": -2.128, "largest_force_left_eV_per_angstrom": 0.227, "dopants": {"La": {"effective_coordination_number": 5.61, "oxygen_bond_angstrom": 2.45, "share_of_its_oxygens_on_Si": 0.43, "share_of_its_oxygens_on_Hf": 0.68}, "Rb": {"effective_coordination_number": 6.21, "oxygen_bond_angstrom": 2.91, "share_of_its_oxygens_on_Si": 0.79, "share_of_its_oxygens_on_Hf": 0.14}}, "Si_O_Si_bridges": 42, "oxygens_on_one_Si": 12, "O_O_bonds": 0}, "structure_from_the_learned_potentials": {"cell_angstrom": [10.5, 10.5, 30.0], "elements": "O Si O O O Si Si Si Si O O Si O O O O Si O O O O O O Si O Si O O O O O Si O O O O Si O O Si O O Si O Si Si O O O Si Si Si Si O Si Si O Si O O O Si Si O O O O O O O O O O Hf O O O Hf Hf Hf O O O Hf O O O O Hf Hf Hf Hf O Hf Hf O O O O O Hf Hf O O O Hf Hf Hf O O O O O O O Hf O O O O O O O Hf O O Hf Hf Hf O O Hf O O O O Hf O O O O O O Hf O La La La O Rb O O La O Rb O La O O La O O", "tags": "100111011111110000011000110101110111101010111000010100011101000001110001222211122121211111112122112221212221222211121112211212122111221122112212111111111111111111", "positions_angstrom": [[2.772, 1.22, 12.45], [4.524, 10.298, 6.119], [1.972, 4.996, 6.665], [3.445, 10.4, 10.288], [6.875, 9.309, 13.989], [6.255, 3.494, 10.206], [3.104, 3.962, 7.235], [1.221, 5.08, 17.587], [6.492, 8.253, 10.585], [4.772, 3.562, 10.783], [0.025, 10.359, 12.407], [9.903, 1.166, 13.131], [2.322, 9.121, 12.428], [6.801, 1.95, 10.406], [4.598, 0.019, 7.757], [3.506, 0.895, 5.456], [0.924, 6.164, 7.13], [7.426, 4.479, 6.512], [9.435, 8.549, 8.829], [1.763, 0.762, 16.241], [7.25, 9.678, 10.979], [1.912, 10.171, 7.061], [0.801, 6.593, 8.7], [9.848, 1.529, 6.463], [4.632, 7.763, 14.184], [0.718, 8.923, 12.24], [3.828, 8.836, 5.895], [2.256, 3.4, 11.056], [4.62, 3.964, 6.568], [2.58, 3.497, 13.787], [7.311, 4.549, 10.946], [10.34, 7.458, 9.676], [3.237, 8.404, 8.414], [9.469, 6.576, 15.342], [10.465, 7.899, 13.217], [8.233, 0.833, 17.164], [3.337, 10.306, 11.938], [7.57, 10.186, 7.712], [8.387, 1.269, 12.4], [2.565, 8.672, 6.939], [0.398, 2.378, 12.628], [9.697, 3.078, 6.87], [7.755, 0.727, 10.996], [9.479, 6.3, 10.462], [0.065, 7.633, 14.851], [2.15, 1.126, 6.339], [9.974, 0.565, 7.776], [9.91, 5.659, 6.746], [6.497, 2.114, 7.099], [3.406, 4.442, 10.419], [7.138, 0.727, 6.529], [2.037, 2.67, 12.53], [8.919, 4.444, 7.218], [8.658, 4.427, 8.837], [4.135, 9.626, 9.042], [8.098, 5.602, 9.963], [5.395, 8.791, 9.57], [5.582, 8.7, 13.312], [6.092, 4.233, 8.714], [4.765, 9.99, 12.606], [2.488, 2.455, 7.235], [8.942, 10.105, 8.595], [6.124, 3.7, 7.171], [1.508, 7.546, 6.456], [8.492, 1.073, 5.684], [7.186, 6.964, 9.794], [8.958, 0.538, 9.925], [0.617, 8.354, 10.732], [3.309, 4.565, 8.7], [6.03, 0.002, 5.583], [0.724, 1.404, 5.606], [3.35, 5.753, 11.291], [3.629, 2.694, 22.726], [5.379, 3.811, 23.007], [0.132, 5.221, 22.526], [5.372, 5.182, 24.476], [5.188, 9.143, 20.86], [7.568, 1.091, 19.056], [7.032, 8.063, 20.5], [7.132, 1.228, 24.117], [7.129, 10.471, 22.535], [0.177, 9.731, 18.263], [1.878, 10.431, 24.489], [6.999, 4.657, 20.093], [7.126, 7.945, 22.718], [7.538, 3.098, 18.858], [2.1, 9.05, 20.906], [5.17, 0.208, 16.461], [3.476, 0.57, 20.308], [3.641, 4.252, 19.925], [3.744, 7.716, 20.236], [5.383, 6.097, 17.125], [3.617, 5.222, 22.526], [0.104, 2.554, 19.927], [8.882, 3.809, 23.01], [8.875, 5.184, 24.477], [1.415, 0.979, 20.278], [5.636, 0.708, 19.296], [8.884, 10.432, 24.487], [5.379, 10.432, 24.49], [5.376, 9.062, 23.017], [5.362, 9.54, 17.964], [3.626, 10.47, 22.533], [10.314, 8.975, 15.8], [0.131, 2.694, 22.728], [3.622, 6.473, 24.111], [1.879, 3.812, 23.014], [0.144, 9.662, 20.285], [0.13, 10.472, 22.529], [0.125, 7.946, 22.721], [5.383, 2.374, 24.537], [1.871, 7.625, 24.541], [9.081, 4.014, 20.838], [9.263, 1.006, 20.164], [6.291, 7.967, 16.912], [3.63, 1.225, 24.117], [0.11, 4.674, 18.785], [1.629, 3.806, 20.832], [10.483, 2.149, 17.958], [1.882, 2.374, 24.544], [5.377, 7.622, 24.539], [7.332, 5.568, 16.925], [5.392, 3.794, 20.952], [7.124, 6.475, 24.106], [7.836, 6.468, 19.583], [7.122, 5.22, 22.522], [10.362, 0.528, 16.711], [8.877, 9.062, 23.013], [0.131, 1.223, 24.117], [4.136, 7.535, 18.203], [0.882, 4.224, 16.247], [0.455, 5.773, 20.486], [7.133, 2.695, 22.723], [8.872, 7.624, 24.538], [9.666, 1.114, 14.716], [5.427, 6.682, 20.632], [1.875, 9.062, 23.014], [3.624, 7.945, 22.727], [2.67, 4.448, 18.034], [7.271, 9.277, 18.884], [1.876, 5.182, 24.488], [8.88, 2.375, 24.544], [8.802, 8.979, 20.987], [0.125, 6.476, 24.111], [7.393, 3.038, 15.166], [3.21, 6.053, 13.764], [6.95, 0.848, 15.092], [2.781, 2.853, 16.182], [0.071, 7.561, 19.936], [0.205, 2.632, 9.652], [5.3, 4.87, 18.713], [6.004, 7.702, 12.013], [8.571, 7.549, 17.386], [4.322, 5.246, 15.684], [7.25, 5.678, 13.842], [1.113, 6.671, 17.527], [2.111, 8.617, 17.012], [1.666, 7.327, 14.987], [3.529, 2.344, 19.49], [8.731, 3.738, 16.683], [2.469, 6.135, 20.247], [3.434, 9.778, 18.806]]}, "structure_after_r2SCAN": {"cell_angstrom": [10.5, 10.5, 30.0], "elements": "O Si O O O Si Si Si Si O O Si O O O O Si O O O O O O Si O Si O O O O O Si O O O O Si O O Si O O Si O Si Si O O O Si Si Si Si O Si Si O Si O O O Si Si O O O O O O O O O O Hf O O O Hf Hf Hf O O O Hf O O O O Hf Hf Hf Hf O Hf Hf O O O O O Hf Hf O O O Hf Hf Hf O O O O O O O Hf O O O O O O O Hf O O Hf Hf Hf O O Hf O O O O Hf O O O O O O Hf O La La La O Rb O O La O Rb O La O O La O O", "tags": "100111011111110000011000110101110111101010111000010100011101000001110001222211122121211111112122112221212221222211121112211212122111221122112212111111111111111111", "positions_angstrom": [[2.777, 1.415, 12.263], [4.524, 10.298, 6.119], [1.972, 4.996, 6.665], [3.411, 10.507, 10.172], [6.934, 9.641, 13.785], [6.255, 3.461, 10.205], [3.104, 3.962, 7.235], [1.75, 5.41, 17.148], [6.421, 8.269, 10.699], [4.755, 3.493, 10.738], [0.137, 10.525, 12.085], [10.046, 1.266, 12.938], [2.374, 9.302, 12.334], [6.784, 1.915, 10.392], [4.598, 0.019, 7.757], [3.506, 0.895, 5.456], [0.924, 6.164, 7.13], [7.426, 4.479, 6.512], [9.435, 8.549, 8.829], [2.119, 0.623, 15.881], [7.284, 9.658, 10.972], [1.912, 10.171, 7.061], [0.801, 6.593, 8.7], [9.848, 1.529, 6.463], [4.491, 8.375, 14.325], [0.79, 9.058, 12.091], [3.828, 8.836, 5.895], [2.225, 3.667, 11.012], [4.62, 3.964, 6.568], [2.84, 3.666, 13.646], [7.319, 4.501, 10.945], [10.35, 7.466, 9.673], [3.237, 8.404, 8.414], [9.898, 6.584, 15.219], [10.463, 8.091, 13.06], [8.667, 1.062, 16.917], [3.348, 10.499, 11.825], [7.57, 10.186, 7.712], [8.485, 1.356, 12.309], [2.565, 8.672, 6.939], [0.478, 2.559, 12.565], [9.697, 3.078, 6.87], [7.763, 0.718, 10.992], [9.466, 6.321, 10.451], [0.392, 7.665, 14.601], [2.15, 1.126, 6.339], [9.974, 0.565, 7.776], [9.91, 5.659, 6.746], [6.497, 2.114, 7.099], [3.49, 4.519, 10.377], [7.138, 0.727, 6.529], [2.122, 2.883, 12.477], [8.919, 4.444, 7.218], [8.658, 4.427, 8.837], [4.135, 9.626, 9.042], [8.08, 5.595, 9.996], [5.372, 8.801, 9.623], [5.545, 9.052, 13.341], [6.092, 4.233, 8.714], [4.806, 10.251, 12.436], [2.488, 2.455, 7.235], [8.942, 10.105, 8.595], [6.124, 3.7, 7.171], [1.508, 7.546, 6.456], [8.492, 1.073, 5.684], [7.121, 6.941, 9.968], [8.94, 0.555, 9.892], [0.725, 8.374, 10.627], [3.309, 4.565, 8.7], [6.03, 0.002, 5.583], [0.724, 1.404, 5.606], [3.685, 5.878, 11.136], [4.076, 2.825, 22.329], [5.826, 3.942, 22.61], [0.579, 5.352, 22.128], [5.819, 5.313, 24.079], [5.573, 9.33, 20.44], [7.987, 1.241, 18.812], [7.436, 8.248, 20.173], [7.578, 1.359, 23.72], [7.576, 10.602, 22.138], [0.346, 9.816, 17.987], [2.325, 10.563, 24.092], [7.385, 4.825, 19.622], [7.573, 8.076, 22.321], [8.002, 3.226, 18.54], [2.521, 9.131, 20.515], [5.48, 0.339, 16.176], [4.004, 0.727, 19.864], [4.072, 4.429, 19.535], [4.129, 7.881, 19.794], [6.074, 6.361, 16.82], [4.064, 5.353, 22.129], [0.615, 2.639, 19.584], [9.329, 3.941, 22.613], [9.322, 5.315, 24.08], [1.897, 1.088, 19.908], [5.998, 0.929, 18.982], [9.331, 10.563, 24.09], [5.826, 10.564, 24.093], [5.823, 9.194, 22.62], [5.853, 9.648, 17.644], [4.073, 10.601, 22.136], [10.79, 9.018, 15.534], [0.578, 2.826, 22.331], [4.069, 6.604, 23.714], [2.326, 3.943, 22.617], [0.594, 9.77, 19.96], [0.578, 10.603, 22.132], [0.572, 8.077, 22.324], [5.83, 2.506, 24.14], [2.318, 7.756, 24.144], [9.667, 4.186, 20.41], [9.728, 1.198, 19.842], [6.971, 8.176, 16.643], [4.077, 1.356, 23.72], [0.565, 5.026, 18.28], [2.087, 3.941, 20.421], [11.179, 2.253, 17.555], [2.329, 2.505, 24.147], [5.824, 7.753, 24.142], [7.968, 5.675, 16.949], [5.813, 3.917, 20.538], [7.571, 6.606, 23.709], [8.319, 6.653, 19.399], [7.569, 5.352, 22.124], [10.699, 0.512, 16.429], [9.324, 9.194, 22.616], [0.578, 1.354, 23.72], [4.702, 7.757, 17.77], [1.399, 4.428, 15.909], [0.848, 5.867, 20.112], [7.58, 2.827, 22.326], [9.319, 7.756, 24.141], [9.914, 1.055, 14.502], [5.828, 6.875, 20.224], [2.322, 9.194, 22.617], [4.071, 8.076, 22.33], [3.174, 4.771, 17.652], [7.718, 9.545, 18.629], [2.323, 5.314, 24.09], [9.327, 2.506, 24.147], [9.258, 9.119, 20.608], [0.572, 6.608, 23.714], [7.946, 3.28, 14.826], [3.676, 6.069, 13.563], [7.3, 1.148, 14.917], [2.997, 2.67, 16.456], [0.452, 7.646, 19.495], [0.287, 2.587, 9.656], [5.731, 5.045, 18.341], [5.848, 7.84, 12.151], [9.439, 7.638, 17.425], [5.269, 5.716, 15.153], [7.745, 5.911, 13.664], [1.738, 7.002, 17.024], [2.892, 8.846, 16.172], [1.959, 7.314, 14.407], [3.852, 2.522, 18.861], [9.345, 3.946, 16.363], [2.902, 6.275, 19.852], [3.852, 9.929, 18.406]]}, "run_times": ["melt and quench of 2 cells with the learned potential PET-MAD, 64 runs (162 atoms): 1,971 to 5,144 s each on 4 vCPUs (AMD EPYC, Intel Xeon).", "r²SCAN relaxation, 126 runs (162 atoms): 99 to 1,410 s each on 16 vCPUs (AMD EPYC, Intel Xeon).", "HSE06 single point, 4 runs (162 atoms): 381 to 1,614 s each on 16 vCPUs (AMD EPYC, Intel Xeon)."]}